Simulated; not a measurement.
{"formula": "PrMoO4Br", "space_group": "P-1", "property": "surface energy and band edges", "of": {"face": "(0 1 0)", "termination": "O, with Br at 0.41 Å beneath it as cut"}, "method": {"name": "r²SCAN on a slab, with HSE06 for the band edges that are marked so", "program": "our DFT code", "known_error": "In our tests on ten faces, ionisation energies were on average 0.4 eV off in HSE06 and 0.8 in r²SCAN, and up to 1.1 and 1.7 too low (MgO), and seven faces' affinities 0.3 and 0.4 eV off on average, and up to 0.9 and 1.2; the surface energy is untested."}, "notes": ["The cut isn't flat, but goes round some atoms.", "The cut breaks 5.2 Pr–O (2.43 to 2.44 Å) and 2.6 Pr–Br (3.01 Å) bonds per nm², for the two new faces together.", "The band edges leave out the 4f levels of Pr, which may really lie in the gap and set the ionisation energy or the affinity.", "The slab is bare and stoichiometric. A learned potential (PET-OMat) chose its cut and starting positions, from which r²SCAN relaxed it, with its middle held. A reconstruction may have been missed.", "The remaining notes are on the crystal's structure and ground state.", "The crystal lies 9 meV per atom above another structure of this formula, one built by analogy with a form of LaMoO₄Br, in space group Pc.", "A real form can lie above another if it is made at high pressure or temperature. DFT can also misrank two forms, as r²SCAN puts rutile above anatase, and hcp Co above bcc.", "Pr is calculated as trivalent, with its 4f electrons held in the core, so their moment and levels are left out. Its PAW file is pslibrary's, regenerated with an added f projector that was set by agreement with VASP.", "Pr's filled 4f level can really lie above the anions' bands, and narrow the gap greatly.", "The gap in r²SCAN is usually too narrow, unless a real 4f level lies inside it."], "caution": "Some of these results are doubtful; see the notes after them.", "values": {"surface_energy_J_per_m2": 0.42, "ionisation_energy_eV": 7.32, "electron_affinity_eV": 4.9, "ionisation_energy_hse06_eV": 7.8, "electron_affinity_hse06_eV": 4.64, "gap_at_face_eV": 2.42, "tensile_surface_stress_averaged_over_directions_N_per_m": 0.5, "outer_atoms_move_out_from_slab_middle_A": {"O": -0.06}}, "structure": {"cell": {"a": 7.013, "b": 7.493, "c": 11.352, "alpha": 106.46, "beta": 106.72, "gamma": 92.34}, "sites": [["Pr", "2i", 0.1039, 0.3581, 0.2318], ["Pr", "2i", 0.1443, 0.1261, 0.7309], ["Mo", "2i", 0.2334, 0.82, 0.1341], ["Mo", "2i", 0.2742, 0.59, 0.6313], ["O", "2i", 0.1079, 0.0199, 0.1784], ["O", "2i", 0.1246, 0.6645, 0.1991], ["O", "2i", 0.1641, 0.7924, 0.6962], ["O", "2i", 0.1764, 0.7336, 0.9663], ["O", "2i", 0.1825, 0.5104, 0.4622], ["O", "2i", 0.1888, 0.4313, 0.7019], ["O", "2i", 0.4647, 0.3684, 0.3218], ["O", "2i", 0.4932, 0.8699, 0.2065], ["Br", "2i", 0.2451, 0.0373, 0.4818], ["Br", "2i", 0.3068, 0.2899, 0.0197]], "relaxed_in": "r²SCAN", "starting_structure": "a calculated one from the Materials Project", "slab": {"atoms": 84, "thickness_A": 21.4, "surface_cell": {"a": 7.01, "b": 11.35, "gamma": 73.3}}}, "ground_state": {"method": "r²SCAN", "program": "our DFT code", "energy_above_hull_meV_per_atom": 9, "magnetic_order_without_4f_moments": "none"}, "notes_on_the_results": {"notes": ["Relaxing moves Br atoms by up to 1.6 Å, so the values are of a face that has rearranged, and may no longer end as it was cut."]}, "run_times": {"this_property": ["The learned potential PET-OMat, first guess at the structure, which DFT may not use (28 atoms): 11 s on 4 vCPUs (AMD EPYC).", "The learned potential PET-OMat, screening and relaxations of candidate slabs, 4 runs: from 4.5 min (at most 128 atoms, 1 face) to 18 min (at most 128 atoms, 15 faces) on 16 vCPUs (AMD EPYC), summing to 35 min.", "Our DFT code, r²SCAN relaxation in a fixed cell, 8 runs (cell with vacuum): from 39 s (56 atoms, 6 k-points, 8 steps) to 1.9 min (84 atoms, 6 k-points, 10 steps) on 16 vCPUs, summing to 9.6 min.", "Our DFT code, r²SCAN single point, 15 runs: from 8 s (28 atoms, 3×3×3 k-mesh) to 78 s (84 atoms, 6 k-points, cell with vacuum) on 16 vCPUs, summing to 6.0 min.", "Our DFT code, r²SCAN single point with band energies, 6 runs: from 10 s (28 atoms, 24 k-points, bands at 1 k-point) to 2.3 min (84 atoms, 6 k-points, bands at 17 k-points, cell with vacuum) on 16 vCPUs, summing to 6.4 min.", "Our DFT code, HSE06 single point with band energies (28 atoms, 24 k-points, bands at 3 k-points): 3.8 min on 32 vCPUs (Intel Xeon).", "Our DFT code, HSE06 single point, 4 runs (56 atoms, 4 k-points, cell with vacuum): 57 to 86 min each on 16 vCPUs (AMD EPYC), summing to 4.7 h.", "Together these used 93 vCPU-hours.", "These runs were for 4 cuts of its faces together."]}}